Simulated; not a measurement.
{"formula": "CaCd3F8", "space_group": "Pm-3m", "property": "effective masses", "method": {"name": "r²SCAN without spin–orbit coupling or phonons, as the bare bands' conductivity masses, averaged over each edge's carriers at 300 K", "program": "The DFT code and BoltzTraP2 26.3.1", "known_error": "In our tests against HSE06 with spin–orbit coupling, r²SCAN's mean masses were 8% off for the electrons of 12 semiconductors and 13% off for the holes of nine, which were mostly too light."}, "notes": ["The distance to the next band is the least at one k-point, among the states within 0.1 eV of the edge.", "The remaining notes are on the crystal's structure and ground state.", "The gap of a halide in r²SCAN is typically 25 to 35% too narrow, by our tests."], "structure": {"cell": {"a": 5.402}, "sites": [["Ca", "1a", 0, 0, 0], ["Cd", "3c", 0, 0.5, 0.5], ["F", "8g", 0.2504, 0.2504, 0.2504]], "relaxed_in": "r²SCAN", "starting_structure": "a calculated one from the Alexandria database"}, "values": {"electron_mass_mₑ": 0.47, "electron_density_of_states_mass_mₑ": 0.46, "effective_density_of_conduction_states_at_300_K_per_cm3": 7.9e+18, "conduction_bottom_at": "Γ", "distance_to_the_next_conduction_band_eV": 3.96, "hole_mass_mₑ": 2.8, "hole_density_of_states_mass_mₑ": 6.4, "effective_density_of_valence_states_at_300_K_per_cm3": 4.1e+20, "valence_top_at": "X", "distance_to_the_next_valence_band_eV": 0.0}, "ground_state": {"method": "r²SCAN", "program": "dft", "energy_above_hull_meV_per_atom": 2, "magnetic_order": "none"}, "run_times": {"this_property": ["r²SCAN single point with band energies, 3 runs (12 atoms, 54 k-points): from 9 s (bands at 28 k-points) to 19 s (bands at 124 k-points) on 4 vCPUs (Intel Xeon), summing to 37 s.", "r²SCAN single point with band energies, 2 runs (12 atoms, 54 k-points, bands at 320 k-points): 7 to 10 s each on 16 vCPUs.", "BoltzTraP2, band interpolation and Boltzmann transport (12 atoms, 8 bands, 153 irreducible k-points): 5 s on 4 vCPUs (Intel Xeon).", "Together these used 7.3 vCPU-minutes."]}}